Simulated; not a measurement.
{"property": "adsorption energy", "adsorbate": "C2H4", "adsorbate_name": "ethylene", "adsorbate_formula": "C2H4", "surface": "TiN(111), with a full layer of O in the places of the next N, and H on one O in three", "series": ["Adsorption of C2H4 on the metals, nitrides and oxides that meet in selective deposition, changing the surface", "Adsorption of C2H4 on TiN(111), changing how the surface is ended"], "definition": "The energy of the slab with one adsorbate, less those of the relaxed clean slab and the free adsorbate, so that a negative one means binding. It has no zero-point, thermal or spin–orbit term.", "method": "Plane-wave PAW DFT, with a dipole correction and Gaussian smearing of 0.2 eV, extrapolated to none. r²SCAN+rVV10 relaxed the slabs at a cutoff of 570 eV with a shifted 2×2 mesh, and their energies are single points with a shifted 3×3 mesh. rev-vdW-DF2 and vdW-DF2 each relaxed the lowest structure and its references again, with no search of its own (so a looser form may be lower in it) and with the slab scaled to its own lattice, at 510 eV (570 for vdW-DF2). The free adsorbate is in a box, at Γ with 0.01 eV of smearing. The DFT code's cutoffs are the middle of a smooth edge, and its single points have its search for lower electronic states. The slab's runs have no spin.", "slab": "The slab was cut from the bulk crystal, with 7 atomic layers, of which 4 are Ti. The lowest 3 are held at the bulk's places. A held layer of O covers its back. Its cell has 48 Ti, 36 N, 24 O and 4 H, and one adsorbate on one side, which is 1.08 per nm².", "search": "The learned potential PET-MAD with D3 and another learned potential proposed poses from 208 starts and 48 further moves. DFT took a few steps in 10 trials, and went on to relax 4. The search was for the whole molecule, and didn't look for its reactions, whose products may lie much lower. Starts were put in contact, so a barrier may lie between the gas and a structure here.", "known_errors": "This sort of face wasn't checked against measurements. On others r²SCAN+rVV10 mostly bound small adsorbates too strongly, with mean errors of 23% for atoms, radicals and CO on bare metals, 31% for other molecules there and 41% on bare conducting compounds. Against the RPA on its own structures, on Cu, Ru, Mo and TiN, r²SCAN+rVV10 bound molecules more strongly by 0.42 eV on average (44%, in 38 cases), and atoms and radicals by 0.45 eV (12%, in 17). rev-vdW-DF2 did so by 21% and 13%. In 70 random cases, two searches that were at least as thorough as this one differed by over 0.05 eV in five (by up to 1.2 eV, or about 50%), and in a sixth only one of them found a minimum with the molecule whole. So a lower structure is missed in a few per cent or more. In 25 cases, 1.3 to 2 times the area moved the energy by 0.02 eV on average (1%), and 0.19 at most. On ten metallic faces two more held layers moved CO's and O's energies by 0.06 eV on average (2%), and by 0.13 at most.", "notes": ["The full, ordered layer is an idealised ending."], "adsorption_energy_eV": {"r²SCAN+rVV10": -0.39, "rev-vdW-DF2": -0.36, "vdW-DF2": -0.34}, "agreement": "The 3 functionals agree on the sign. They span 0.05 eV, or 13% of r²SCAN+rVV10's value.", "in_r²SCAN+rVV10": {"geometry": {"about": "A bond here is a distance within 0.4 Å of the sum of two covalent radii, or 0.3 Å with H.", "binding": "No atom of it is within bonding distance of the surface, and it has no ordinary hydrogen bond.", "pair_that_comes_nearest_to_a_bond_ang": {"adsorbate C to surface H": 2.23}, "height_of_its_lowest_C_over_the_outermost_O_ang": 2.92, "its_most_changed_bonds_free_and_adsorbed_ang": {"C–C": [[1.325, 1.33]], "C–H": [[1.084, 1.086], [1.083, 1.084], [1.083, 1.084], [1.084, 1.085]]}, "largest_move_in_the_slab_but_for_H_ang": {"O": 0.02}, "shortest_distance_to_its_periodic_images_ang": 7.71}, "parts_of_the_energy_eV": {"straining_the_slab": 0.01, "straining_the_adsorbate": 0.0, "joining_the_two_in_those_shapes": -0.4}, "rVV10's_term_within_the_whole_eV": -0.16, "bader_charges_e": {"net_on_the_adsorbate's_atoms": 0.03}, "dipole_of_the_free_adsorbate_debye": 0.0, "work_function_clean_and_covered_eV": [3.53, 3.44], "vibrations": {"about": "Harmonic and unscaled. The slab is fixed. Modes against the surface are rough, and those under 100 cm⁻¹ aren't listed.", "free_per_cm": [3224, 3194, 3133, 3119, 1683, 1470, 1380, 1245, 1078, 973, 967, 831], "adsorbed_per_cm": [3216, 3187, 3118, 3106, 1663, 1468, 1376, 1251, 1093, 1007, 992, 836, 203, 130, 115], "change_of_zero_point_energy_on_adsorption_eV": 0.04}, "structure": {"about": "In Å, from the slab's nearest atom, with z along the outward normal.", "cell_ang": [[10.347, 0.0, 0.0], [-5.174, 8.961, 0.0], [0.0, 0.0, 31.0]], "adsorbate": ["C 0.36 -1.19 1.89", "C -0.90 -0.75 1.89", "H 0.67 -1.98 1.22", "H 1.11 -0.76 2.54", "H -1.22 0.05 2.55", "H -1.65 -1.17 1.23"], "nearest_atoms_of_the_slab": ["H 0.00 0.00 0.00", "O -2.57 -1.43 -1.06", "O 0.01 -2.92 -1.06", "O 0.01 0.07 -0.97", "O 2.60 -1.43 -1.06", "H 2.61 -4.43 0.01", "Ti 0.92 -1.49 -2.09", "Ti -1.79 0.07 -2.09", "H -2.58 -4.43 0.01", "O -2.58 1.56 -1.06", "Ti -1.67 -2.85 -2.08", "O 2.60 -4.41 -0.95"]}}, "as_the_other_functionals_relaxed_it": {"rev-vdW-DF2": {"lattice_longer_by_percent": 0.1, "distance_from_its_C_to_H_ang": 2.23}, "vdW-DF2": {"lattice_longer_by_percent": 2.5, "distance_from_its_C_to_H_ang": 2.39}}, "orbital_levels_from_the_vacuum_eV": {"about": "An empty level within 1.2 eV of the vacuum is left out.", "r²SCAN+rVV10": {"free_adsorbate": {"highest_filled": -6.95}}}, "runs_below": "They are those on the slab with its adsorbate, and any that ran out of memory. The references' had like inputs, and are left out with their warnings. The first steps were stopped after six on purpose, which the DFT code can call a failure.", "run_times": ["relaxations with a learned potential, and not DFT (118 atoms): 31 s on one shared H100.", "search for poses with the learned potential PET-MAD-S 1.6.0 and D3 (118 atoms): 1,525 s on 16 vCPUs (AMD EPYC).", "r²SCAN+rVV10 first steps from several poses in the DFT code, 3 runs (118 atoms): 576 to 1,504 s each on 8 vCPUs (AMD EPYC, Intel Xeon).", "r²SCAN+rVV10 relaxation, 4 runs (118 atoms): 138 to 290 s each on 8 vCPUs (Intel Xeon).", "r²SCAN+rVV10 forces at displaced structures, for vibrations, in the DFT code (118 atoms): 2,727 s on 8 vCPUs (AMD EPYC).", "run in the DFT code that needed more memory, 2 runs: 444 to 819 s each on 8 vCPUs (AMD EPYC).", "r²SCAN+rVV10 single point (118 atoms): 363 s on 16 vCPUs (AMD EPYC).", "r²SCAN+rVV10 single point, 3 runs (118 atoms): 432 to 717 s each on 8 vCPUs (AMD EPYC).", "rev-vdW-DF2 relaxation (118 atoms): 452 s on 8 vCPUs (AMD EPYC).", "rev-vdW-DF2 single point (118 atoms): 156 s on 8 vCPUs (Intel Xeon).", "vdW-DF2 relaxation (118 atoms): 516 s on 8 vCPUs (AMD EPYC).", "vdW-DF2 single point (118 atoms): 155 s on 8 vCPUs (AMD EPYC)."]}